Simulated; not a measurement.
{"formula": "Cu2SiS3", "space_group": "Fdd2", "property": "lattice thermal conductivity", "of": {"temperature_K": 600}, "method": {"name": "the phonons' Boltzmann equation with three-phonon, four-phonon and isotope scattering, and wave-like tunnelling between branches, on forces from r²SCAN", "program": "The DFT code, phono3py 4.13 and FourPhonon 1.3, with our own scripts for the force constants", "known_error": "In our tests near 300 K, some in PBEsol, crystals that were too anharmonic for this method or had imaginary modes came out at 0.3 to 4 times the measured value."}, "notes": ["The crystal is taken as perfectly ordered, and any mixing of its elements on one kind of site, as in a solid solution, would usually lower the conductivity, and greatly if their masses differ widely.", "An element's sites are numbered in the order in which the structure lists them.", "Wavevectors q are in the reciprocal axes of the conventional cell.", "The remaining notes are on the crystal's structure and ground state.", "r²SCAN puts Cu's and Ag's filled d levels too high, so such a compound's gap is typically 0.6 to 1.1 eV too narrow, and can close."], "caution": "Some of these results are doubtful; see the notes after them.", "values": {"conductivity_W_per_m_K": null}, "structure": {"cell": {"a": 7.361, "b": 22.199, "c": 10.246}, "sites": [["Cu", "8a", 0, 0, 0], ["Cu", "8a", 0, 0, 0.4956], ["Cu", "16b", 0.0045, 0.1707, 0.4965], ["Si", "16b", 0.0182, 0.3338, 0.4975], ["S", "16b", 0.0034, 0.2429, 0.8784], ["S", "16b", 0.0082, 0.0852, 0.3734], ["S", "16b", 0.0122, 0.4145, 0.368]], "relaxed_in": "r²SCAN", "starting_structure": "a calculated one from the Alexandria database"}, "ground_state": {"method": "r²SCAN", "program": "dft", "energy_above_hull_meV_per_atom": 10, "magnetic_order": "none"}, "notes_on_the_results": {"notes": ["The conductivity isn't settled, since at 600 K the calculated widths of its phonons are on average 8.7% of their frequencies, and we trust this perturbation theory only up to 8%. The fitted force constants give no imaginary phonon.", "The solution itself came to 1.94 W/(m K), as a mean over directions. That and the figures below may be far off, and count as no values. In our tests, crystals that were too anharmonic mostly came out at 0.4 to 0.9 times their measured conductivities, but CuI at 4 times. The force constants were fitted to the forces in 70 randomly displaced supercells, with Born charges found by perturbation theory with r²SCAN.", "By direction, the solution came to 1.64 W/(m K) along a, 2.05 along b and 2.15 along c. These values by direction aren't settled, since the mesh of phonons is too coarse for them.", "The heat capacity is 2.29 MJ/(m³ K). In displacements as large as classical thermal motion's, the cubic forces are 28% of the harmonic ones. The strongest bonds set that figure, which says little of a loosely held atom. Over all the modes, most of which carry little heat, the phonons' widths are on average 8.7% of their frequencies. Four-phonon collisions make 21% of the scattering of those that carry the heat.", "Half of the heat is carried by phonons below 33 cm⁻¹, and nine tenths below 59, in a spectrum that reaches 581 and whose widest gap runs from 507 to 555. Half is carried by free paths of over 57 nm, in modes that hold 0.24% of the heat capacity. Half is carried by phonons that are faster than 2.8 km/s, and half by those that live longer than 19 ps. These medians follow whichever modes still carry the heat, so more scattering can raise them.", "By frequency, 7% of the heat is carried below 20 cm⁻¹, and from there, in steps of 10 cm⁻¹, the shares are 21, 32, 17, 14 and 5%, with 4% above 70. By branch, counted from the lowest at each wavevector, the first 6 carry 38, 35, 18, 5, 0 and 0%, and the other 66 together 4%.", "These are the 8 modes with the largest shares of the heat on this mesh of 300 wavevectors, each with its number of equivalent wavevectors, its frequency, speed and lifetime, and their joint share: branch 3 at q = (0, 1/3, 0), ×2, 31 cm⁻¹, 6.0 km/s, 38 ps, 6.0%; branch 1 at q = (0, 1/3, 1/5), ×4, 23 cm⁻¹, 2.8 km/s, 50 ps, 4.4%; branch 2 at q = (0, 1/3, 1/5), ×4, 26 cm⁻¹, 3.0 km/s, 42 ps, 4.3%; branch 2 at q = (0, 0, 1/5), ×2, 23 cm⁻¹, 3.4 km/s, 56 ps, 4.2%; branch 1 at q = (1/5, 1/3, 0), ×4, 33 cm⁻¹, 3.5 km/s, 22 ps, 4.1%; branch 1 at q = (1/5, 1/3, 1/5), ×8, 31 cm⁻¹, 2.7 km/s, 22 ps, 3.9%; branch 1 at q = (0, 1/3, 0), ×2, 13 cm⁻¹, 2.5 km/s, 140 ps, 3.8%; branch 1 at q = (0, 0, 1/5), ×2, 23 cm⁻¹, 3.3 km/s, 49 ps, 3.6%. The modes nearest Γ also stand for the longer waves that the mesh misses, so their shares, and those of the lowest frequencies, depend on the mesh. The four-phonon rates are sampled at random, so the lifetime and share of a mode that is scattered mostly that way can be far off.", "It would be 25% higher without four-phonon scattering, the same with one isotope of each element, and 2% higher by relaxation times. Tunnelling between modes gives 15% of it, or 0.29 W/(m K), which is left out of the shares of the heat above. Our own correction for the longest sound waves, which phono3py's mesh samples poorly, gives 17% of the conductivity. In grains of 100 nm, whose walls scatter every phonon, it is 1.25 W/(m K), or 64% as much. That includes 0.29 W/(m K) of tunnelling, which was calculated again with the walls' scattering added to the modes' widths. Of the heat in those grains, tunnelling aside, half is carried below 42 cm⁻¹ and nine tenths below 66, and the lowest three branches carry 85%. Tunnelling isn't calculated again for the mean values without four-phonon scattering and with one isotope of each element, but is held at 0.29 W/(m K).", "By the fitted force constants, the lowest optical mode at Γ is 58 cm⁻¹, moving the atoms mostly along a, with 73% of its kinetic energy on Cu (43% on Cu2 and 25% on Cu1) and 25% on S (20% on S1); and the lowest mode of the waves that double the cell, at the zone-boundary point q = (0, 1, 0), is 36 cm⁻¹, moving the atoms mostly along a, with 56% of its kinetic energy on Cu (26% on Cu3 and 17% on Cu2) and 35% on S (13% on S1 and 12% on S2). Under 40 cm⁻¹ the fit can be off by tens of cm⁻¹, and can hide a weak instability. A mode can be low because its atoms are heavy, so these shares needn't show which atom is held most loosely.", "At 600 K its phonons are strongly damped. Heat then also shifts their frequencies, which is left out, and can change the value by a third or more. This cell is nearly made up of copies of a smaller one, whose branches it folds together, so tunnelling's share isn't settled. In our test, on structures that a learned potential relaxed and with its forces, practically pure MgO, Si and AlN in cells of 16 to 64 atoms got 11 to 25% less conductivity than in their own cells, and up to 22% of it counted as tunnelling, against under 1%.", "A separate calculation of its harmonic spectrum, by frozen waves, found no imaginary mode at its own wavevectors."]}, "run_times": {"this_property": ["Drawing of randomly displaced supercells: 3 s on 4 vCPUs (Intel Xeon).", "r²SCAN single point, 74 runs: from 6 s (72 atoms, 6 k-points) to 1.9 min (120 atoms, 6 k-points) on 16 vCPUs, summing to 39 min.", "r²SCAN DFPT permittivity and Born charges with their ground state (24 atoms, 48 k-points, further k-points of its own for the field's response): 2.8 min on 16 vCPUs (Intel Xeon).", "phono3py and FourPhonon, phonon Boltzmann transport with three-phonon scattering and randomly sampled four-phonon processes, after a fit of force constants to given forces (24 atoms, 300 three-phonon q-points): 4.7 min on 16 vCPUs (AMD EPYC).", "Together these used 12 vCPU-hours."]}}